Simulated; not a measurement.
{"material": "KTa₀.₂₅Nb₀.₇₅O₃/BaHf₀.₂₅Ti₀.₇₅O₃ on BaHf₀.₂₅Ti₀.₇₅O₃(001)", "family": "junctions of perovskite oxides", "design": {"substrate": "BaHf0.25Ti0.75O3", "face": "001", "first": "KTa0.25Nb0.75O3", "second": "BaHf0.25Ti0.75O3"}, "junction": "KTa₀.₂₅Nb₀.₇₅O₃/BaHf₀.₂₅Ti₀.₇₅O₃ on BaHf₀.₂₅Ti₀.₇₅O₃(001)", "structure": "perovskite", "substrate": "BaHf₀.₂₅Ti₀.₇₅O₃", "face": "(001)", "method": {"program": "dft", "version": "0.2.0 for most permittivities and relaxations of superlattices", "settings": "PAW at 520 eV. Each layer is relaxed in r²SCAN as a strained bulk crystal. Its band edges are those of a dielectric-dependent hybrid, which is PBE0 with its share of exact exchange set once to the inverse of the layer's electronic permittivity in r²SCAN. r²SCAN adds the shifts from a finer k-mesh and from spin–orbit coupling. The potentials at the atoms of an r²SCAN superlattice line up the two layers, whose middles are held while the interfaces relax, and the barriers are the mean of its two interfaces'."}, "check_against_measurements": {"summary": "The barrier for holes was compared with five measured junctions (Schafranek et al., 2011; Treske et al., 2015; Baniecki et al., 2017; Kim et al., 2019; Hoffmann et al., 2026), which are too few for a verdict. Two of the five are photoemission values that their authors think 0.3 and 0.4 eV too small, and two more junctions were left out since laboratories disagree. Its mean error was 0.58 eV in a value, more than the measured values' mean size of 0.34 eV, and 0.43 eV in a change between two junctions, which beats predicting no change (0.73 eV) only through one of the five. Two barriers calculated as 1.1 eV were measured as 0.16 and 0.30 eV, and one calculated as −0.54 eV as 0.15 eV. HSE06, which hadn't been chosen beforehand, did better on the same five, with 0.37 eV in a value and 0.16 eV in a change. The barrier for electrons did worse than predicting no change, with a mean error of 1.2 eV on six junctions, whose values were derived from valence offsets and gaps, or from tunnelling fits that their authors call underestimates (Kim et al., 2017 and 2019; Cho et al., 2021). Alloys and the gaps are unchecked.", "properties": {"barrier for holes": {"bar": "missed, with too few cases, an error in a change of 0.43 eV, against a bar of 0.35 and 0.73 for predicting no change, and an error in a value of 0.58 eV, against a bar of 0.17", "least_change_taken_as_resolved": "0.75 eV"}}, "failed": {"barrier for electrons": "an error in a change of 0.83 eV, against a bar of 0.13 and 0.27 for predicting no change"}}, "warnings": "An alloy is one small ordered cell, the interfaces are undoped, and the atoms don't vibrate. Whether a layer could be grown, or would relax its strain, separate or take another structure, is untested. Each bulk layer keeps a centre of inversion, so a ferroelectric is calculated unpolarised. The superlattice's free planes can polarise. In five junctions with a titanate, barring their moves in the plane changed the r²SCAN line-up by up to 0.05 eV. Relaxed in the DFT code's r²SCAN, eleven alloys' lattice constants lay from 0.1% below to 0.8% above the interpolated ones, so an alloy's strains can be out by that much. Two B cations in equal amounts are in rock-salt order, whose gap may be far from a random alloy's. The layers share an AO plane at one interface and a BO₂ plane at the other, and the barriers are the mean of the two. Those planes leave no charge even where the cations' valences differ, so any electron gas is left out.", "definitions": "The barrier for electrons is the second layer's conduction edge less the first's, and that for holes is the first's valence edge less the second's. Of the four methods, the last is the result, and the only one that the check against measurements speaks of. The substrate only sets the lattice in the plane. Strain is positive under tension, against a lattice that in an alloy is interpolated linearly between calculated ones.", "barriers_from_the_first_layer_into_the_second_eV": {"r²SCAN": {"electrons": 0.298, "holes": 0.01}, "HSE06": {"electrons": 0.468, "holes": 0.031}, "dielectric-dependent hybrid": {"electrons": 0.427, "holes": 0.05}, "that hybrid with spin–orbit coupling": {"electrons": 0.445, "holes": 0.046}}, "calculated_alignment": "between straddling and staggered, as one barrier is under 0.1 eV", "layers": [{"material": "KTa₀.₂₅Nb₀.₇₅O₃", "is_an_ordered_model_of_an_alloy": true, "strains_along_the_cell_vectors_in_the_plane_percent": [1.13, 1.13], "principal_strains_in_the_plane_percent": [1.13, 1.13], "strain_along_the_growth_percent": -0.41, "mean_bonds_A": {"Ta–O": 2.007, "Nb–O": 2.01}, "mean_B_O_B_angles_degrees": {"in the plane": 180.0, "across the plane": 180.0}, "electronic_permittivity_r2scan": 5.57, "share_of_exact_exchange": 0.179, "orbitals_of_the_edges_r2scan": {"valence": {"O 2p": 1.0}, "conduction": {"Ta 5d": 0.017, "Nb 4d": 0.983}}, "gap_eV": {"r²SCAN": 1.923, "HSE06": 2.803, "dielectric-dependent hybrid": 2.952, "that hybrid with spin–orbit coupling": 2.931}, "structure_before_relaxing_A": {"symbols": ["O", "O", "O", "O", "O", "O", "O", "O", "O", "O", "O", "O", "Ta", "Nb", "Nb", "Nb", "K", "K", "K", "K"], "cell": [[5.713, 0.0, 0.0], [0.0, 5.713, 0.0], [0.0, 0.0, 7.935181]], "positions": [[1.285425, 1.571075, -0.198377], [4.141925, 1.285425, 0.198377], [1.571075, 4.427575, -0.198377], [4.427575, 4.141925, 0.198377], [0.285654, 0.0, 1.983795], [2.570846, 2.8565, 1.983795], [1.285425, 1.571075, 4.165967], [4.141925, 1.285425, 3.769214], [1.571075, 4.427575, 4.165967], [4.427575, 4.141925, 3.769214], [-0.285654, 0.0, 5.951386], [3.142154, 2.8565, 5.951386], [0.0, 0.0, 0.0], [2.8565, 2.8565, 0.0], [0.0, 0.0, 3.96759], [2.8565, 2.8565, 3.96759], [2.8565, 0.0, 1.983795], [0.0, 2.8565, 1.983795], [2.8565, 0.0, 5.951386], [0.0, 2.8565, 5.951386]]}, "structure_after_relaxing_A": {"symbols": ["O", "O", "O", "O", "O", "O", "O", "O", "O", "O", "O", "O", "Ta", "Nb", "Nb", "Nb", "K", "K", "K", "K"], "cell": [[5.713, 0.0, 0.0], [0.0, 5.713, 0.0], [8e-06, 2e-06, 7.95663]], "positions": [[1.42601, 1.426009, 7.956631], [4.287004, 1.426008, 3e-06], [1.426003, 4.286994, 7.956627], [4.286997, 4.286993, -1e-06], [1.8e-05, 5e-06, 1.98892], [2.856483, 2.856505, 1.987901], [1.428613, 1.428605, 3.978315], [4.284428, 1.428583, 3.978308], [1.42858, 4.284419, 3.978321], [4.284395, 4.284397, 3.978315], [5.712989, -3e-06, 5.967709], [2.856525, 2.856497, 5.968729], [-0.0, -0.0, -0.0], [2.8565, 2.8565, -0.0], [4e-06, 1e-06, 3.978315], [2.856504, 2.856501, 3.978315], [2.856506, 6e-06, 1.992358], [-6e-06, 2.856511, 1.992366], [2.856501, -4e-06, 5.964272], [1.4e-05, 2.856491, 5.964263]]}}, {"material": "BaHf₀.₂₅Ti₀.₇₅O₃", "is_an_ordered_model_of_an_alloy": true, "strains_along_the_cell_vectors_in_the_plane_percent": [0.0, 0.0], "principal_strains_in_the_plane_percent": [0.0, 0.0], "strain_along_the_growth_percent": 0.03, "mean_bonds_A": {"Hf–O": 2.081, "Ti–O": 2.0}, "mean_B_O_B_angles_degrees": {"in the plane": 180.0, "across the plane": 180.0}, "electronic_permittivity_r2scan": 5.51, "share_of_exact_exchange": 0.182, "orbitals_of_the_edges_r2scan": {"valence": {"O 2p": 0.998}, "conduction": {"Ti 3d": 0.997}}, "gap_eV": {"r²SCAN": 2.231, "HSE06": 3.302, "dielectric-dependent hybrid": 3.429, "that hybrid with spin–orbit coupling": 3.423}, "structure_before_relaxing_A": {"symbols": ["O", "O", "O", "O", "O", "O", "O", "O", "O", "O", "O", "O", "Hf", "Ti", "Ti", "Ti", "Ba", "Ba", "Ba", "Ba"], "cell": [[5.713, 0.0, 0.0], [0.0, 5.713, 0.0], [0.0, 0.0, 8.08]], "positions": [[1.285425, 1.571075, -0.201985], [4.141925, 1.285425, 0.201985], [1.571075, 4.427575, -0.201985], [4.427575, 4.141925, 0.201985], [0.285671, 0.0, 2.02], [2.570829, 2.8565, 2.02], [1.285425, 1.571075, 4.241985], [4.141925, 1.285425, 3.838015], [1.571075, 4.427575, 4.241985], [4.427575, 4.141925, 3.838015], [-0.285671, 0.0, 6.06], [3.142171, 2.8565, 6.06], [0.0, 0.0, 0.0], [2.8565, 2.8565, 0.0], [0.0, 0.0, 4.04], [2.8565, 2.8565, 4.04], [2.8565, 0.0, 2.02], [0.0, 2.8565, 2.02], [2.8565, 0.0, 6.06], [0.0, 2.8565, 6.06]]}, "structure_after_relaxing_A": {"symbols": ["O", "O", "O", "O", "O", "O", "O", "O", "O", "O", "O", "O", "Hf", "Ti", "Ti", "Ti", "Ba", "Ba", "Ba", "Ba"], "cell": [[5.713, 0.0, 0.0], [0.0, 5.713, 0.0], [-4e-06, 7.5e-05, 8.082279]], "positions": [[1.469103, 1.469181, 8.082304], [4.24389, 1.469103, -1.1e-05], [1.469106, 4.243972, 8.08229], [4.243893, 4.243893, -2.5e-05], [-1.5e-05, 3.6e-05, 2.086427], [2.856521, 2.856522, 2.048599], [1.428425, 1.42849, 4.041113], [4.284549, 1.428467, 4.041149], [1.428447, 4.284607, 4.04113], [4.284572, 4.284585, 4.041166], [5.713011, 3.9e-05, 5.995852], [2.856475, 2.856553, 6.03368], [-0.0, 0.0, -0.0], [2.8565, 2.8565, -0.0], [-2e-06, 3.7e-05, 4.04114], [2.856498, 2.856537, 4.04114], [2.856507, -2e-06, 2.062197], [-7e-06, 2.856524, 2.062188], [2.856489, 7.7e-05, 6.020082], [3e-06, 2.856551, 6.020091]]}}], "superlattice": {"thicknesses_A": {"BaHf₀.₂₅Ti₀.₇₅O₃": 22.2, "KTa₀.₂₅Nb₀.₇₅O₃": 25.9}, "atoms_held": [1, 3, 6, 8, 11, 14, 17, 20, 23, 26, 29, 31, 34, 36, 39, 42, 45, 48, 51, 53, 56, 59, 63, 66, 70, 73, 76, 79, 82, 85, 89, 92, 95, 98, 102, 105, 108, 111, 115, 118], "structure_before_relaxing_A": {"symbols": ["O", "O", "O", "O", "O", "O", "O", "O", "O", "O", "O", "O", "O", "O", "O", "O", "O", "O", "O", "O", "O", "O", "O", "O", "O", "O", "O", "O", "O", "O", "O", "O", "O", "Hf", "Hf", "Hf", "Ti", "Ti", "Ti", "Ti", "Ti", "Ti", "Ti", "Ti", "Ba", "Ba", "Ba", "Ba", "Ba", "Ba", "Ba", "Ba", "Ba", "Ba", "Ba", "O", "O", "O", "O", "O", "O", "O", "O", "O", "O", "O", "O", "O", "O", "O", "O", "O", "O", "O", "O", "O", "O", "O", "O", "O", "O", "O", "O", "O", "O", "O", "O", "O", "O", "O", "O", "O", "O", "O", "Ta", "Ta", "Ta", "Nb", "Nb", "Nb", "Nb", "Nb", "Nb", "Nb", "Nb", "Nb", "Nb", "K", "K", "K", "K", "K", "K", "K", "K", "K", "K", "K", "K", "K"], "cell": [[5.713, 0.0, 0.0], [0.0, 5.713, 0.0], [1.5e-05, 0.000213, 48.085315]], "positions": [[1.469107, 1.469106, 2.5e-05], [1.469103, 1.469181, 8.082304], [1.469099, 1.469256, 16.164583], [4.243886, 1.469178, 8.082268], [4.243882, 1.469253, 16.164547], [1.46911, 4.243897, 1.1e-05], [1.469106, 4.243972, 8.08229], [1.469102, 4.244047, 16.164569], [4.243889, 4.243968, 8.082254], [4.243885, 4.244043, 16.164533], [5.712985, 3.6e-05, 2.086427], [5.712981, 0.000111, 10.168706], [5.712977, 0.000186, 18.250985], [2.856521, 2.856522, 2.048599], [2.856517, 2.856597, 10.130878], [2.856513, 2.856672, 18.213157], [1.428425, 1.42849, 4.041113], [1.428421, 1.428565, 12.123392], [1.428417, 1.42864, 20.205671], [4.284549, 1.428467, 4.041149], [4.284545, 1.428542, 12.123428], [4.284541, 1.428617, 20.205707], [1.428447, 4.284607, 4.04113], [1.428443, 4.284682, 12.123409], [1.428439, 4.284757, 20.205688], [4.284572, 4.284585, 4.041166], [4.284568, 4.28466, 12.123445], [4.284564, 4.284735, 20.205724], [1.1e-05, 3.9e-05, 5.995852], [7e-06, 0.000114, 14.078131], [2.856475, 2.856553, 6.03368], [2.856471, 2.856628, 14.115959], [2.856467, 2.856703, 22.198238], [-0.0, 0.0, -0.0], [5.712996, 7.5e-05, 8.082279], [5.712992, 0.00015, 16.164558], [2.856496, 2.856575, 8.082279], [2.856492, 2.85665, 16.164558], [5.712998, 3.7e-05, 4.04114], [5.712994, 0.000112, 12.123419], [5.71299, 0.000187, 20.205698], [2.856498, 2.856537, 4.04114], [2.856494, 2.856612, 12.123419], [2.85649, 2.856687, 20.205698], [2.856507, 5.712998, 2.062197], [2.856503, 7.3e-05, 10.144476], [2.856499, 0.000148, 18.226755], [5.712993, 2.856524, 2.062188], [5.712989, 2.856599, 10.144467], [5.712985, 2.856674, 18.226746], [2.856489, 7.7e-05, 6.020082], [2.856485, 0.000152, 14.102361], [3e-06, 2.856551, 6.020091], [5.712999, 2.856626, 14.10237], [5.712995, 2.856701, 22.184649], [1.425993, 1.426214, 24.215426], [1.426001, 1.426216, 32.172056], [1.426009, 1.426218, 40.128686], [4.286995, 1.426215, 24.215428], [4.287003, 1.426217, 32.172058], [4.287011, 1.426219, 40.128688], [4.287004, 1.426008, 3e-06], [1.425986, 4.287199, 24.215422], [1.425994, 4.287201, 32.172052], [1.426002, 4.287203, 40.128682], [4.286988, 4.2872, 24.215424], [4.286996, 4.287202, 32.172054], [4.287004, 4.287204, 40.128684], [4.286997, 4.286993, -1e-06], [9e-06, 0.000212, 26.204345], [1.7e-05, 0.000214, 34.160975], [2.5e-05, 0.000216, 42.117605], [2.856474, 2.856712, 26.203326], [2.856482, 2.856714, 34.159956], [2.85649, 2.856716, 42.116586], [1.428604, 1.428812, 28.19374], [1.428612, 1.428814, 36.15037], [1.42862, 1.428816, 44.107], [4.284419, 1.42879, 28.193733], [4.284427, 1.428792, 36.150363], [4.284435, 1.428794, 44.106993], [1.428571, 4.284626, 28.193746], [1.428579, 4.284628, 36.150376], [1.428587, 4.28463, 44.107006], [4.284386, 4.284604, 28.19374], [4.284394, 4.284606, 36.15037], [4.284402, 4.284608, 44.107], [5.712972, 0.000202, 22.226504], [5.71298, 0.000204, 30.183134], [5.712988, 0.000206, 38.139764], [5.712996, 0.000208, 46.096394], [2.856516, 2.856704, 30.184154], [2.856524, 2.856706, 38.140784], [2.856532, 2.856708, 46.097414], [5.712991, 0.000207, 24.215425], [5.712999, 0.000209, 32.172055], [5.713007, 0.000211, 40.128685], [2.856491, 2.856707, 24.215425], [2.856499, 2.856709, 32.172055], [2.856507, 2.856711, 40.128685], [2.8565, 2.8565, 0.0], [5.712995, 0.000208, 28.19374], [5.713003, 0.00021, 36.15037], [5.713011, 0.000212, 44.107], [2.856495, 2.856708, 28.19374], [2.856503, 2.85671, 36.15037], [2.856511, 2.856712, 44.107], [2.856497, 0.000213, 26.207783], [2.856505, 0.000215, 34.164413], [2.856513, 0.000217, 42.121043], [5.712985, 2.856718, 26.207791], [5.712993, 2.85672, 34.164421], [5.713001, 2.856722, 42.121051], [2.856484, 0.000201, 22.223067], [2.856492, 0.000203, 30.179697], [2.8565, 0.000205, 38.136327], [2.856508, 0.000207, 46.092957], [5.713005, 2.856698, 30.179688], [1.3e-05, 2.8567, 38.136318], [2.1e-05, 2.856702, 46.092948]]}, "structure_after_relaxing_A": {"symbols": ["O", "O", "O", "O", "O", "O", "O", "O", "O", "O", "O", "O", "O", "O", "O", "O", "O", "O", "O", "O", "O", "O", "O", "O", "O", "O", "O", "O", "O", "O", "O", "O", "O", "Hf", "Hf", "Hf", "Ti", "Ti", "Ti", "Ti", "Ti", "Ti", "Ti", "Ti", "Ba", "Ba", "Ba", "Ba", "Ba", "Ba", "Ba", "Ba", "Ba", "Ba", "Ba", "O", "O", "O", "O", "O", "O", "O", "O", "O", "O", "O", "O", "O", "O", "O", "O", "O", "O", "O", "O", "O", "O", "O", "O", "O", "O", "O", "O", "O", "O", "O", "O", "O", "O", "O", "O", "O", "O", "O", "Ta", "Ta", "Ta", "Nb", "Nb", "Nb", "Nb", "Nb", "Nb", "Nb", "Nb", "Nb", "Nb", "K", "K", "K", "K", "K", "K", "K", "K", "K", "K", "K", "K", "K"], "cell": [[5.713, 0.0, 0.0], [0.0, 5.713, 0.0], [1.5e-05, 0.000213, 48.085315]], "positions": [[1.458619, 1.465249, 0.083902], [1.469103, 1.469181, 8.082304], [1.469726, 1.46915, 16.160863], [4.243886, 1.469178, 8.082268], [4.241163, 1.471992, 16.160805], [1.458622, 4.247754, 0.083888], [1.469106, 4.243972, 8.08229], [1.469729, 4.244153, 16.160849], [4.243889, 4.243968, 8.082254], [4.241166, 4.241304, 16.160791], [5.741262, 3.6e-05, 2.108425], [5.712981, 0.000111, 10.168706], [5.683204, 0.000186, 18.255013], [2.875951, 2.856522, 2.084147], [2.856517, 2.856597, 10.130878], [2.834027, 2.856672, 18.215009], [1.48845, 1.4637, 4.068448], [1.428421, 1.428565, 12.123392], [1.346095, 1.40458, 20.201098], [4.339069, 1.398003, 4.066302], [4.284545, 1.428542, 12.123428], [4.220347, 1.479746, 20.202844], [1.488472, 4.249397, 4.068465], [1.428443, 4.284682, 12.123409], [1.346117, 4.308817, 20.201115], [4.339092, 4.315049, 4.066319], [4.284568, 4.28466, 12.123445], [4.22037, 4.233606, 20.202862], [0.029882, 3.9e-05, 6.010548], [7e-06, 0.000114, 14.078131], [2.87606, 2.856553, 6.063092], [2.856471, 2.856628, 14.115959], [2.840446, 2.856703, 22.256487], [-0.014069, -0.0, -0.015312], [5.712996, 7.5e-05, 8.082279], [5.719662, 0.00015, 16.176867], [2.856496, 2.856575, 8.082279], [2.863757, 2.85665, 16.135384], [5.576916, 3.7e-05, 4.048863], [5.712994, 0.000112, 12.123419], [5.863151, 0.000187, 20.229425], [2.726029, 2.856537, 4.07488], [2.856494, 2.856612, 12.123419], [2.99497, 2.856687, 20.146265], [2.825226, 5.712998, 2.093851], [2.856503, 7.3e-05, 10.144476], [2.887412, 0.000148, 18.250071], [5.683311, 2.856524, 2.094444], [5.712989, 2.856599, 10.144467], [5.743752, 2.856674, 18.212575], [2.83144, 7.7e-05, 6.047877], [2.856485, 0.000152, 14.102361], [-0.027987, 2.856551, 6.047607], [5.712999, 2.856626, 14.10237], [5.703528, 2.856701, 22.134002], [1.436208, 1.436682, 24.205133], [1.426001, 1.426216, 32.172056], [1.397452, 1.420766, 40.121734], [4.323754, 1.436115, 24.205661], [4.287003, 1.426217, 32.172058], [4.253876, 1.436199, 40.120441], [4.247759, 1.4588, 0.081793], [1.436201, 4.276731, 24.205129], [1.425994, 4.287201, 32.172052], [1.397445, 4.292655, 40.12173], [4.323747, 4.2773, 24.205657], [4.286996, 4.287202, 32.172054], [4.253869, 4.277224, 40.120437], [4.247767, 4.254415, 48.167104], [-0.009529, 0.000212, 26.199903], [1.7e-05, 0.000214, 34.160975], [-0.002146, 0.000216, 42.095526], [2.842147, 2.856712, 26.210942], [2.856482, 2.856714, 34.159956], [2.859899, 2.856716, 42.108333], [1.390834, 1.413734, 28.1966], [1.428612, 1.428814, 36.15037], [1.460121, 1.446402, 44.084873], [4.249456, 1.440103, 28.195465], [4.284427, 1.428792, 36.150363], [4.305687, 1.420643, 44.089238], [1.390801, 4.299704, 28.196606], [1.428579, 4.284628, 36.150376], [1.460088, 4.267044, 44.084879], [4.249423, 4.273291, 28.195472], [4.284394, 4.284606, 36.15037], [4.305654, 4.292759, 44.089245], [5.701745, 0.000202, 22.236482], [5.694701, 0.000204, 30.185756], [5.712988, 0.000206, 38.139764], [5.746421, 0.000208, 46.027185], [2.836393, 2.856704, 30.19017], [2.856524, 2.856706, 38.140784], [2.867468, 2.856708, 46.102756], [5.632788, 0.000207, 24.215691], [5.712999, 0.000209, 32.172055], [5.832807, 0.000211, 40.127098], [2.772352, 2.856707, 24.182664], [2.856499, 2.856709, 32.172055], [2.978918, 2.856711, 40.110803], [2.84362, 2.8565, -0.034936], [5.866603, 0.000208, 28.20102], [5.713003, 0.00021, 36.15037], [5.546563, 0.000212, 44.097424], [3.011945, 2.856708, 28.182533], [2.856503, 2.85671, 36.15037], [2.699358, 2.856712, 44.065482], [2.874223, 0.000213, 26.203151], [2.856505, 0.000215, 34.164413], [2.842712, 0.000217, 42.099833], [5.734504, 2.856718, 26.221133], [5.712993, 2.85672, 34.164421], [5.702467, 2.856722, 42.099485], [2.864207, 0.000201, 22.145468], [2.893558, 0.000203, 30.195772], [2.8565, 0.000205, 38.136327], [2.806239, 0.000207, 46.075524], [5.749661, 2.856698, 30.19666], [1.3e-05, 2.8567, 38.136318], [-0.044829, 2.856702, 46.074487]]}}, "run_times": ["r²SCAN relaxation of a strained layer in the DFT code, 4 runs (20 atoms): 41 to 99 s each on 16 vCPUs (Intel Xeon).", "r²SCAN bands and permittivity of a strained layer in the DFT code (20 atoms): 46 s on 16 vCPUs (Intel Xeon).", "r²SCAN, HSE06, dielectric-dependent hybrid and spin–orbit levels of a strained layer in the DFT code, 2 runs (20 atoms): 124 to 185 s each on 16 vCPUs (AMD EPYC).", "r²SCAN bands and permittivity of a strained layer in the DFT code (20 atoms): 1,174 s on 16 vCPUs (Intel Xeon).", "r²SCAN relaxation of the superlattice (120 atoms): 611 s on 16 vCPUs (Intel Xeon)."]}